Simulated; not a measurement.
{"formula": "Sc4Rh2Au", "space_group": "R-3m", "property": "electric field gradients and quadrupole couplings", "method": {"name": "r²SCAN", "program": "dft", "known_error": "These runs use's own PAW data, which differ from the ground state's."}, "notes": ["The gradients are for atoms at rest. Vzz is the tensor's principal value of largest size. A coupling is the size of eQVzz/h, for the isotope's tabulated quadrupole moment Q (Stone, IAEA, INDC(NDS)-0833, 2021). A site's number counts its element's sites in the structure's order.", "Spin–orbit coupling is left out, which can move the gradients at and beside Au. In our tests it moved some heavy elements' by next to nothing, and Bi's in Bi₂Se₃ by over half."], "caution": "Some of these results are doubtful; see the notes after them.", "structure": {"cell": {"a": 4.583, "c": 22.228}, "sites": [["Sc", "6c", 0, 0, 0.1296], ["Sc", "6c", 0, 0, 0.3814], ["Rh", "6c", 0, 0, 0.2523], ["Au", "3a", 0, 0, 0]], "relaxed_in": "r²SCAN", "starting_structure": "a calculated one from the Alexandria database"}, "values": {"sites": {"Sc1": {"Vzz_1e21_V_per_m2": -3.39, "asymmetry": 0.0, "isotope": "45Sc", "quadrupole_coupling_size_MHz": 18.0, "highest_NQR_line_MHz": 3.86}, "Sc2": {"Vzz_1e21_V_per_m2": 2.82, "asymmetry": 0.0, "isotope": "45Sc", "quadrupole_coupling_size_MHz": 15.0, "highest_NQR_line_MHz": 3.21}, "Rh": {"Vzz_1e21_V_per_m2": -0.82, "asymmetry": 0.0}, "Au": {"Vzz_1e21_V_per_m2": -1.4, "asymmetry": 0.0, "Vzz_axis": "along c (towards a neighbouring Sc)", "isotope": "197Au", "quadrupole_coupling_size_MHz": 18.5, "highest_NQR_line_MHz": 9.25}}}, "ground_state": {"method": "r²SCAN", "program": "dft", "energy_above_hull_meV_per_atom": 99, "magnetic_order": "none"}, "notes_on_the_results": {"notes": ["By Löwdin's projections in the DFT code, Au's d orbitals hold 9.54 electrons, and dxy + dx²−y² − (dxz + dyz)/2 − dz² is 0.00, with z along the axis of Vzz. These counts move charge from anions to cations, so they compare only between sites with like neighbours, and to about 0.03 electron. A positive imbalance makes Vzz more positive, but uneven p orbitals, which aren't counted, often outweigh it.", "The gradient at Au is less sure than the known error says. Those of linear gold(I) were 11 to 38% too small, and those of square-planar gold(III) up to 1.9 mm/s off, most of all where the measured one is near zero.", "At Sc1, Sc2 and Rh, a coarser mesh of k-points may change the gradient by up to a quarter, or by 0.04 × 10²¹ V/m² where it is small."]}, "run_times": {"this_property": ["r²SCAN single point with electric field gradients (7 atoms, 2,916 k-points): 55 s on 4 vCPUs (Intel Xeon).", "r²SCAN single point with electric field gradients on a coarser k-mesh as a check (7 atoms, 1,372 k-points): 46 s on 4 vCPUs (Intel Xeon).", "r²SCAN single point (7 atoms, 864 k-points): 31 s on 4 vCPUs (Intel Xeon).", "Together these used 8.8 vCPU-minutes."]}}